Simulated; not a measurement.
{"formula": "BaGdCuSe3", "space_group": "Cmcm", "property": "refractive index and optical absorption", "method": {"name": "r²SCAN+rVV10 by independent particles, moved to HSE06's gap, without excitons, local fields, phonons or spin–orbit coupling", "program": "dft", "known_error": "We have no test on magnets, and in our tests on 54 other crystals with direct gaps over 1.2 eV, it missed the refractive index measured below the gap by 3% on average."}, "notes": ["In a magnet one shift for all transitions is crude, and those within an ion's own shell, which colour many such crystals, are missing. r²SCAN+rVV10 misplaces the f levels of Gd, so the transitions from or to them are unreliable.", "The onsets share the error of HSE06's gap. In our tests on 80 compounds of Cu or Ag, HSE06 missed the measured gap by 0.35 eV on average, and was usually too narrow.", "The remaining notes are on the crystal's structure and ground state.", "The gap in r²SCAN+rVV10 is typically 20 to 30% too narrow, by our tests.", "r²SCAN+rVV10 can choose the wrong magnetic order, or give one to a crystal that really has none."], "caution": "Some of these results are doubtful; see the notes after them.", "structure": {"cell": {"a": 4.17, "b": 13.912, "c": 10.673}, "sites": [["Ba", "4c", 0, 0.2541, 0.25], ["Gd", "4a", 0, 0, 0], ["Cu", "4c", 0, 0.5328, 0.25], ["Se", "4c", 0, 0.9319, 0.25], ["Se", "8f", 0, 0.3641, 0.5638]], "relaxed_in": "r²SCAN+rVV10", "starting_structure": "a measured one from the Crystallography Open Database"}, "values": {"refractive_index_at_long_wavelengths": 2.58, "electronic_permittivity": 6.67, "refractive_index_at_589_nm": 2.81, "refractive_index_at_589_nm_by_polarisation": {"along a": 2.84, "along b": 2.74, "along c": 2.84}, "birefringence_at_long_wavelengths": 0.084, "birefringence_at_589_nm": 0.099, "abbe_number": null, "onset_of_direct_absorption_at_1_per_μm_eV": 2.45, "onset_above_band_gap_eV": 0.66, "onset_of_direct_absorption_at_10_per_μm_eV": 3.17, "direct_absorption_at_589_nm_per_μm": 0.012, "efficiency_of_an_ideal_solar_cell_0.5_μm_thick_by_direct_absorption_percent": 9.7}, "measured": ["The measured optical gap is 1.96 eV, at an unstated temperature, by diffuse reflectance, taken here to be of the form with space group Cmcm (Mitchell and co-authors).", "A measured optical gap includes the effect of vibrations, which usually narrow it, by as much as 1 eV in the widest gaps. The exciton's binding lowers it too, and only some calculations include that. It can lie above a calculated one where the gap is indirect or forbidden, or where it is read from a Tauc plot, which depends on the kind of transition that is assumed."], "ground_state": {"method": "r²SCAN+rVV10", "program": "dft", "energy_above_hull_meV_per_atom": 0, "magnetic_order": "antiferromagnetic"}, "notes_on_the_results": {"notes": ["Every transition is moved up by 0.58 eV, which makes the least direct gap 2.07 eV, as in HSE06. The band gap in HSE06 is 1.79 eV, and without phonons nothing is absorbed between the two.", "The transition across r²SCAN+rVV10's least direct gap is forbidden or nearly so: its Kane energy 2|p|²/m is under 0.01 eV. The first transition at that point whose mean Kane energy is 1 eV or more lies 1.49 eV higher.", "Direct absorption that is under 1 per μm, but can still matter in a thick piece, begins at the least direct gap of 2.07 eV.", "Some polarisation reaches 1 per μm at 2.41 eV, and at 2.79 eV all of them do, a spread of 0.38 eV. By axis, it is first reached at 2.48 eV along a, 2.41 eV along b and 2.79 eV along c.", "Up to 9 eV, the mean ε₂, smoothed, has peaks of 9.2 at 4.1 eV, 8.0 at 6.3 eV and 8.3 at 7.3 eV.", "Light of 589 nm lies above the direct gap, so the index there is the real part of a complex one, which we haven't tested and which can change fast with the wavelength. The mean index rises by 0.2398 from 656 to 486 nm, for an Abbe number of 7.6, which doesn't count, since the crystal absorbs at or near those wavelengths.", "Sunlight (AM1.5G) offers 20.0 mA/cm² above the band gap of 1.79 eV, of which a film 500 nm thick on a mirror, with no reflection at its front, absorbs 7.2 by direct transitions. With only the radiative loss of a perfect absorber with that gap, a film's efficiency would be 9.7%."]}, "run_times": {"this_property": ["HSE06 single point with band energies (24 atoms, 12 k-points, bands at 4 k-points, spin-polarised): 85 s on 32 vCPUs (AMD EPYC).", "r²SCAN+rVV10 single point with independent-particle optics, 2 runs (24 atoms, 72 k-points, spin-polarised): 1.7 min (1 k-point for the optics, 104 empty bands) and 50 min (180 empty bands) on 16 vCPUs (AMD EPYC).", "Together these used 15 vCPU-hours."]}}